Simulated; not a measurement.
{"material": "amorphous SiO₂/largely crystalline HfO₂ with an oxide layer of 50% Be and 50% Ce", "family": "dipole layers between amorphous silica and largely crystalline hafnia", "design": {"dopant": "Be", "codopant": "Ce", "share": 50}, "added_cations_1e14_per_cm2": {"Be": 3.63, "Ce": 3.63}, "method": "Learned potentials made this structure. NEP89 quenched the two films, and PET-MAD relaxed them, and then, with every mass set to 25 u, melted the middle of the stack at 5000 K, held it at 3200 K for 4.5 ps, cooled it to 1400 K in 9 ps and then to 100 K, and relaxed it. r²SCAN at 500 eV (PAW, Γ point, dipole correction) then relaxed it for up to 12 steps, towards 0.12 eV/Å. Atoms tagged 0 stayed where the potentials put them, and those tagged 2 moved as one body. The undoped stacks' and crystalline oxides' values were calculated beforehand in the DFT code, with the same PAW files. A threshold shift is the vacuum step of a blank, which is the same stack with a layer of HfO₂, less this stack's.", "check_against_measurements": "This method missed its check: for six elements, differences between mean shifts were 0.32 V off, where 0.25 was allowed and predicting no change gives 0.44. That supports a large change's direction, and not its size. The other quantities are unchecked. No measured shift was compared for Be. No measured shift was compared for Ce.", "limits": "There is no silicon channel, gate metal or fixed charge, and the layer was put at the interface by hand. The potentials have no explicit long-range electrostatics. PET-MAD's energies favour large dipoles more than r²SCAN's do, so it probably exaggerates differences between layers. The slab's free faces can set its gap. The melt's height is fixed by an assumed volume for each oxide, which the added thickness mostly repeats.", "note": "This is one small glass. Its step scatters from glass to glass by 0.6 to 1.2 V, depending on the layer, so only the mean of many is a prediction. A state's shares are as the DFT code divides it among the atoms, and another division would give other shares.", "zero_of_the_shifts": "The blank only adds HfO₂ to HfO₂, which should shift nothing, yet its vacuum step lies 0.26 ± 0.05 V from that of the stack with no layer, for an unknown cause. So the zero of these shifts is unsure by about that much, and those from the blank were mostly more negative than the measured ones.", "threshold_shift_of_all_cells_V": {"mean": -0.338, "standard_error": 0.061, "cells": 125, "mean_from_the_stack_with_no_layer": -0.088}, "r2SCAN": {"vacuum_step_hafnia_less_silica_eV": -1.159, "slab_gap_eV": 1.825, "highest_filled_state_shares": {"Si": 0.0, "O": 0.94, "Hf": 0.05, "Ce": 0.0, "Be": 0.01}, "lowest_empty_state_shares": {"Si": 0.0, "O": 0.04, "Hf": 0.0, "Ce": 0.96, "Be": 0.0}, "threshold_shift_V": -0.862, "largest_force_left_eV_per_angstrom": 0.09, "dopants": {"Be": {"effective_coordination_number": 3.42, "oxygen_bond_angstrom": 1.586, "share_of_its_oxygens_on_Si": 0.15, "share_of_its_oxygens_on_Hf": 0.85}, "Ce": {"effective_coordination_number": 4.69, "oxygen_bond_angstrom": 2.2, "share_of_its_oxygens_on_Si": 0.47, "share_of_its_oxygens_on_Hf": 0.53}}, "Si_O_Si_bridges": 39, "oxygens_on_one_Si": 18, "O_O_bonds": 0}, "structure_from_the_learned_potentials": {"cell_angstrom": [10.5, 10.5, 28.0], "elements": "Si O O Si O O Si O O O O O O O O O O O Si Si O Si O O O O Si Si O O Si O O Si Si O Si O Si Si O O O O Si Si O O O O O O O Si Si O O O Si Si Si O O Si O O O Si O O O Si O Hf Hf O Hf O O O Hf O O Hf O O O O O O Hf Hf Hf O O O O Hf O Hf Hf O O Hf Hf O O Hf O Hf Hf O Hf O Hf O Hf O O O O O Hf O O Hf O O O Hf O O O O O O O O O O O Hf O Hf Ce O O Be Ce O Be O O O Be O O Ce O O Be O O Ce", "tags": "11011001011100100110111101100100010001010000011110010010001101101000101011122212211221222112121122221112122112222112111122112212112121122122111211111111111111111111", "positions_angstrom": [[7.086, 0.1, 11.193], [3.322, 6.774, 9.524], [6.627, 9.704, 5.219], [9.904, 0.37, 10.563], [8.93, 3.362, 12.659], [6.718, 4.893, 7.412], [4.509, 2.993, 8.126], [5.87, 2.986, 9.048], [7.6, 8.615, 7.51], [0.395, 0.487, 11.852], [7.734, 7.609, 10.069], [7.255, 9.365, 12.17], [5.556, 5.339, 5.075], [1.045, 4.351, 5.736], [9.589, 9.437, 9.911], [8.348, 3.036, 8.076], [1.243, 9.675, 5.35], [7.722, 4.993, 9.704], [9.775, 4.423, 11.818], [0.204, 8.68, 6.126], [9.523, 5.843, 17.685], [3.699, 6.555, 12.736], [3.8, 2.315, 12.798], [9.959, 6.825, 9.286], [4.457, 6.346, 7.195], [8.512, 0.94, 11.174], [4.25, 8.003, 9.982], [7.862, 9.688, 6.295], [9.864, 2.401, 6.039], [10.085, 3.887, 10.301], [4.021, 10.445, 8.235], [7.293, 3.114, 5.627], [2.915, 6.08, 5.102], [0.628, 2.827, 9.631], [3.371, 5.82, 8.258], [4.822, 3.277, 6.546], [7.117, 3.914, 8.656], [1.426, 8.486, 10.176], [1.555, 5.878, 5.992], [8.628, 6.299, 10.109], [3.652, 4.265, 8.675], [3.831, 10.454, 5.115], [1.917, 5.953, 7.573], [3.85, 1.557, 8.325], [6.113, 4.17, 6.074], [3.947, 1.403, 16.068], [6.796, 10.076, 9.668], [9.045, 5.908, 11.653], [6.074, 1.215, 11.735], [1.891, 1.73, 5.968], [5.171, 9.845, 7.254], [1.853, 2.821, 10.685], [8.015, 0.734, 6.784], [0.844, 2.901, 6.472], [9.56, 4.804, 16.388], [9.223, 9.119, 5.617], [2.683, 10.059, 7.4], [0.941, 3.118, 8.086], [0.118, 8.342, 9.243], [6.986, 8.585, 9.033], [2.395, 0.167, 5.913], [10.082, 3.311, 16.579], [4.215, 7.744, 11.615], [8.362, 2.306, 6.605], [3.89, 9.617, 9.682], [4.749, 7.971, 5.196], [0.517, 7.113, 5.734], [4.431, 6.442, 5.581], [5.557, 7.83, 9.093], [0.293, 8.938, 7.733], [10.488, 1.348, 9.447], [5.069, 9.499, 5.654], [10.206, 7.902, 19.189], [6.476, 3.615, 16.386], [7.124, 0.072, 15.977], [3.72, 9.231, 21.105], [4.837, 7.483, 21.394], [6.202, 0.48, 22.866], [2.093, 5.869, 17.768], [3.718, 5.736, 21.106], [4.835, 0.482, 21.391], [0.187, 8.243, 15.838], [5.667, 3.903, 14.463], [7.501, 9.225, 22.495], [3.72, 2.234, 21.104], [5.05, 5.217, 16.461], [8.97, 5.729, 21.106], [6.246, 2.226, 20.908], [8.645, 0.476, 22.917], [8.65, 9.672, 16.957], [7.704, 2.393, 19.148], [2.252, 9.23, 22.499], [0.728, 7.279, 17.524], [3.396, 3.984, 22.918], [4.676, 2.317, 17.233], [1.816, 2.147, 17.928], [8.645, 3.974, 22.916], [4.835, 3.984, 21.392], [8.65, 7.478, 22.923], [7.497, 2.225, 22.492], [2.22, 3.404, 12.53], [6.394, 9.102, 14.648], [3.271, 0.021, 16.585], [2.249, 2.232, 22.494], [8.477, 9.334, 18.925], [0.953, 3.982, 22.868], [8.972, 9.225, 21.105], [5.612, 2.138, 13.414], [6.766, 4.212, 18.396], [10.089, 7.477, 21.397], [10.085, 3.977, 21.393], [1.0, 9.22, 20.915], [7.5, 5.726, 22.495], [0.845, 2.554, 13.902], [8.019, 5.64, 19.108], [3.401, 7.484, 22.925], [3.438, 2.296, 18.887], [1.906, 8.831, 18.35], [7.376, 1.943, 17.176], [8.025, 4.723, 15.874], [6.248, 9.224, 20.911], [6.208, 7.478, 22.868], [1.052, 2.11, 16.07], [7.543, 0.478, 19.394], [6.203, 3.98, 22.866], [2.249, 5.732, 22.498], [7.455, 1.67, 14.513], [0.996, 2.226, 20.91], [3.791, 7.703, 16.745], [3.97, 9.233, 18.246], [6.247, 5.727, 20.91], [4.239, 0.492, 19.305], [0.998, 5.726, 20.912], [9.098, 3.864, 19.428], [2.386, 7.334, 13.328], [3.396, 0.483, 22.916], [8.969, 2.225, 21.102], [4.174, 4.127, 19.235], [0.958, 7.477, 22.873], [0.954, 0.482, 22.867], [10.196, 0.01, 19.294], [3.991, 5.895, 18.075], [2.916, 2.395, 15.374], [10.086, 0.476, 21.393], [4.34, 8.815, 15.069], [4.546, 7.478, 19.207], [0.131, 8.548, 12.771], [5.05, 5.294, 14.877], [9.486, 1.439, 13.592], [8.708, 9.815, 14.451], [7.524, 9.26, 13.62], [5.142, 0.97, 15.04], [0.143, 5.584, 15.472], [0.048, 0.534, 15.547], [9.794, 9.613, 15.718], [0.651, 4.893, 12.553], [3.392, 5.065, 12.282], [0.167, 6.917, 13.807], [3.238, 9.936, 13.573], [7.569, 7.514, 18.988], [0.768, 9.337, 19.342], [4.743, 6.535, 13.998], [5.673, 9.686, 17.101], [2.053, 9.398, 12.044]]}, "structure_after_r2SCAN": {"cell_angstrom": [10.5, 10.5, 28.0], "elements": "Si O O Si O O Si O O O O O O O O O O O Si Si O Si O O O O Si Si O O Si O O Si Si O Si O Si Si O O O O Si Si O O O O O O O Si Si O O O Si Si Si O O Si O O O Si O O O Si O Hf Hf O Hf O O O Hf O O Hf O O O O O O Hf Hf Hf O O O O Hf O Hf Hf O O Hf Hf O O Hf O Hf Hf O Hf O Hf O Hf O O O O O Hf O O Hf O O O Hf O O O O O O O O O O O Hf O Hf Ce O O Be Ce O Be O O O Be O O Ce O O Be O O Ce", "tags": "11011001011100100110111101100100010001010000011110010010001101101000101011122212211221222112121122221112122112222112111122112212112121122122111211111111111111111111", "positions_angstrom": [[7.084, 0.088, 11.203], [3.354, 6.756, 9.539], [6.627, 9.704, 5.219], [9.923, 0.375, 10.574], [8.946, 3.404, 12.621], [6.718, 4.893, 7.412], [4.509, 2.993, 8.126], [5.869, 2.989, 9.047], [7.6, 8.615, 7.51], [0.45, 0.521, 11.827], [7.745, 7.625, 10.056], [7.188, 9.339, 12.173], [5.556, 5.339, 5.075], [1.045, 4.351, 5.736], [9.643, 9.435, 9.933], [8.348, 3.036, 8.076], [1.243, 9.675, 5.35], [7.711, 5.003, 9.704], [9.798, 4.477, 11.8], [0.204, 8.68, 6.126], [9.602, 5.996, 17.613], [3.696, 6.643, 12.747], [3.869, 2.441, 12.742], [9.962, 6.828, 9.27], [4.457, 6.346, 7.195], [8.534, 0.886, 11.238], [4.251, 8.013, 9.974], [7.862, 9.688, 6.295], [9.864, 2.401, 6.039], [10.098, 3.955, 10.276], [4.021, 10.445, 8.235], [7.293, 3.114, 5.627], [2.915, 6.08, 5.102], [0.616, 2.858, 9.633], [3.371, 5.82, 8.258], [4.822, 3.277, 6.546], [7.117, 3.914, 8.656], [1.483, 8.456, 10.116], [1.555, 5.878, 5.992], [8.628, 6.308, 10.091], [3.652, 4.265, 8.675], [3.831, 10.454, 5.115], [1.917, 5.953, 7.573], [3.85, 1.557, 8.325], [6.113, 4.17, 6.074], [3.994, 1.561, 15.974], [6.823, 10.088, 9.664], [9.044, 5.946, 11.639], [6.09, 1.231, 11.713], [1.891, 1.73, 5.968], [5.171, 9.845, 7.254], [1.84, 2.847, 10.69], [8.015, 0.734, 6.784], [0.844, 2.901, 6.472], [9.664, 4.929, 16.343], [9.223, 9.119, 5.617], [2.683, 10.059, 7.4], [0.941, 3.118, 8.086], [0.14, 8.333, 9.238], [6.989, 8.596, 9.029], [2.395, 0.167, 5.913], [10.176, 3.434, 16.575], [4.205, 7.808, 11.609], [8.362, 2.306, 6.605], [3.896, 9.627, 9.677], [4.749, 7.971, 5.196], [0.517, 7.113, 5.734], [4.431, 6.442, 5.581], [5.561, 7.844, 9.093], [0.293, 8.938, 7.733], [10.43, 1.395, 9.462], [5.069, 9.499, 5.654], [10.278, 8.075, 19.126], [6.558, 3.766, 16.33], [7.154, 0.204, 15.948], [3.81, 9.408, 21.029], [4.927, 7.66, 21.318], [6.292, 0.657, 22.79], [2.158, 6.027, 17.722], [3.808, 5.914, 21.029], [4.925, 0.659, 21.315], [0.21, 8.353, 15.769], [5.738, 4.04, 14.411], [7.59, 9.402, 22.418], [3.81, 2.411, 21.027], [5.142, 5.378, 16.411], [9.06, 5.906, 21.029], [6.336, 2.403, 20.831], [8.735, 0.653, 22.84], [8.677, 9.79, 16.9], [7.828, 2.548, 19.064], [2.342, 9.407, 22.422], [0.795, 7.431, 17.468], [3.486, 4.161, 22.841], [4.757, 2.466, 17.125], [1.921, 2.275, 17.876], [8.734, 4.151, 22.839], [4.924, 4.162, 21.315], [8.739, 7.655, 22.846], [7.587, 2.402, 22.416], [2.246, 3.472, 12.521], [6.441, 9.191, 14.673], [3.302, 0.184, 16.495], [2.339, 2.409, 22.417], [8.53, 9.498, 18.878], [1.043, 4.159, 22.791], [9.061, 9.402, 21.029], [5.681, 2.268, 13.347], [6.873, 4.353, 18.329], [10.179, 7.654, 21.321], [10.175, 4.154, 21.316], [1.09, 9.398, 20.838], [7.59, 5.904, 22.418], [0.874, 2.608, 13.863], [8.099, 5.798, 19.059], [3.491, 7.661, 22.848], [3.549, 2.475, 18.803], [1.953, 9.002, 18.273], [7.451, 2.088, 17.105], [8.139, 4.844, 15.797], [6.338, 9.401, 20.834], [6.298, 7.655, 22.792], [1.111, 2.198, 16.048], [7.606, 0.645, 19.337], [6.293, 4.158, 22.79], [2.339, 5.91, 22.421], [7.491, 1.756, 14.463], [1.086, 2.403, 20.833], [3.828, 7.867, 16.688], [4.015, 9.41, 18.199], [6.337, 5.904, 20.833], [4.316, 0.667, 19.234], [1.087, 5.903, 20.836], [9.21, 4.039, 19.357], [2.388, 7.435, 13.332], [3.485, 0.66, 22.84], [9.059, 2.402, 21.026], [4.267, 4.312, 19.149], [1.048, 7.654, 22.796], [1.044, 0.659, 22.791], [10.262, 0.18, 19.216], [4.058, 6.076, 18.0], [2.954, 2.575, 15.312], [10.175, 0.653, 21.316], [4.352, 8.97, 14.997], [4.606, 7.657, 19.136], [0.133, 8.578, 12.641], [5.124, 5.423, 14.84], [9.529, 1.489, 13.56], [8.762, 9.886, 14.374], [7.538, 9.317, 13.616], [5.158, 1.082, 14.933], [0.28, 5.672, 15.426], [0.061, 0.641, 15.532], [9.812, 9.716, 15.663], [0.666, 4.951, 12.537], [3.387, 5.159, 12.293], [0.155, 7.009, 13.772], [3.221, 10.052, 13.512], [7.654, 7.664, 18.92], [0.818, 9.494, 19.27], [4.76, 6.659, 13.983], [5.696, 9.873, 17.073], [2.066, 9.436, 11.976]]}, "run_times": ["melt and quench of 2 cells with the learned potential PET-MAD, 64 runs (164 atoms): 2,115 to 5,025 s each on 4 vCPUs (AMD EPYC, Intel Xeon).", "r²SCAN relaxation, 128 runs (164 atoms): 393 to 2,494 s each on 16 vCPUs (AMD EPYC, Intel Xeon).", "HSE06 single point, 4 runs (164 atoms): 397 to 763 s each on 16 vCPUs (AMD EPYC)."]}